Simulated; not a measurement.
{"formula": "Ca2Ni3PdAs4", "space_group": "P-4m2", "property": "Bader charges", "method": {"name": "r²SCAN, with Bader's analysis of the density", "program": "our DFT code", "known_error": "In our tests on over 100 crystals, our DFT code's and VASP's mean charges of an element differed by 0.01 e in the median, and by about 0.3 e at most, in perchlorates, where our DFT code's match a calculation with all the electrons."}, "notes": ["Sites are numbered by element in the order of the structure's list, and are given only where an element's atoms differ by 0.05 e or more.", "A Bader charge is not an oxidation state: in a salt it's usually smaller, and in an alloy it also counts how the atoms share the space.", "Our own script averages the atoms' charges, and gives any maximum of the density on a bond between two like atoms of a non-metal or metalloid to those atoms.", "Electrons between the atoms, as in an electride, count as an atom's unless the density has a maximum there."], "values": {"mean_charges_e": {"Ca": 1.42, "Ni": -0.1, "Pd": -0.4, "As": -0.54}, "charges_of_unlike_sites_e": {"Ni1": 0.02, "Ni2": -0.16, "As1": -0.44, "As2": -0.44, "As3": -0.63}, "mean_basin_volumes_Å3": {"Ca": 13.1, "Ni": 13.9, "Pd": 18.8, "As": 20.4}}, "structure": {"cell": {"a": 4.185, "c": 9.61}, "sites": [["Ca", "2g", 0, 0.5, 0.2531], ["Ni", "1a", 0, 0, 0], ["Ni", "2g", 0, 0.5, 0.6166], ["Pd", "1b", 0.5, 0.5, 0], ["As", "1c", 0.5, 0.5, 0.5], ["As", "1d", 0, 0, 0.5], ["As", "2g", 0, 0.5, 0.8581]], "relaxed_in": "r²SCAN", "starting_structure": "a calculated one from the Alexandria database"}, "ground_state": {"method": "r²SCAN", "program": "our DFT code", "energy_above_hull_meV_per_atom": 10, "magnetic_order": "none"}, "run_times": {"this_property": ["Our DFT code, r²SCAN single point with Bader charges (10 atoms, 576 k-points): 57 s on 4 vCPUs (AMD EPYC)."]}}